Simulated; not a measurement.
{"formula": "SnAs2O7", "space_group": "P2_1/c", "property": "Mössbauer parameters", "of": {"nucleus": "119Sn"}, "method": {"name": "r²SCAN", "program": "dft", "known_error": "In our tests its isomer shifts missed 27 measured ones by 0.12 mm/s on average, and its splittings were typically a quarter off, and too large for tin(II)."}, "notes": ["The parameters are for atoms at rest. Velocities are for the γ ray of 23.87 keV. The splitting has the sign of eQVzz, for the excited level's tabulated quadrupole moment Q of −132 mb (Stone, IAEA, INDC(NDS)-0833, 2021).", "The isomer shift is against CaSnO₃ or SnO₂, from the density at the nucleus by a straight line that is fitted to the measured shifts of 27 sites. How well it ranks similar crystals hasn't been tested.", "Spin–orbit coupling is left out, which can move the gradients at and beside Sn. In our tests it moved some heavy elements' by next to nothing, and Bi's in Bi₂Se₃ by over half.", "The remaining notes are on the crystal's structure and ground state.", "The gap in r²SCAN is typically 20 to 30% too narrow, by our tests."], "caution": "The crystal's structure or ground state is in some doubt; see the notes after the results.", "values": {"sites": {"Sn": {"isomer_shift_mm_per_s": -0.14, "quadrupole_splitting_mm_per_s": -0.17, "Vzz_1e21_V_per_m2": 2.05, "asymmetry": 0.31, "Vzz_axis": "at 81° to its shortest bond (to O)"}}}, "structure": {"cell": {"a": 5.163, "b": 13.093, "c": 9.683, "beta": 121.03}, "sites": [["Sn", "4e", 0.1447, 0.154, 0.3453], ["As", "4e", 0.262, 0.6868, 0.5647], ["As", "4e", 0.3745, 0.0159, 0.6918], ["O", "4e", 0.0497, 0.1801, 0.1166], ["O", "4e", 0.1415, 0.5303, 0.2484], ["O", "4e", 0.2009, 0.7468, 0.1926], ["O", "4e", 0.22, 0.1165, 0.5692], ["O", "4e", 0.3122, 0.5598, 0.6318], ["O", "4e", 0.4191, 0.2192, 0.9292], ["O", "4e", 0.4848, 0.5731, 0.1101]], "relaxed_in": "r²SCAN", "starting_structure": "a guess, made by putting other elements into another crystal's structure, and relaxing or resizing it with learned potentials"}, "ground_state": {"method": "r²SCAN", "program": "dft", "energy_above_hull_meV_per_atom": 0, "magnetic_order": "none"}, "notes_on_the_results": {"notes": ["By Löwdin's projections, Sn's valence shell holds 0.77 s and 1.38 p electrons, of which the p orbital along the axis of Vzz holds 0.45 electrons, and the two across it 0.46 each on average. These counts move charge from anions to cations, so they compare only between sites with like neighbours, and to about 0.03 electron. In our tests an imbalance of under 0.2 electron followed the gradient poorly. In a few test crystals an s electron was worth about +3.6 mm/s of shift, and a p electron −0.4.", "The remaining notes are on the crystal's structure and ground state.", "Learned potentials relaxed some other structures of this formula and put them higher, and DFT didn't calculate them, so one may still be lower."]}, "run_times": {"this_property": ["r²SCAN single point with electric field gradients (40 atoms, 72 k-points): 19 s on 16 vCPUs (AMD EPYC).", "r²SCAN single point (40 atoms, 72 k-points): 32 s on 16 vCPUs (AMD EPYC).", "Together these used 14 vCPU-minutes."]}}